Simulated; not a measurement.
{"formula": "CsNa3PbO4", "space_group": "P-1", "property": "refractive index and optical absorption", "method": {"name": "r²SCAN by independent particles, moved to HSE06's gap, without excitons, local fields, phonons or spin–orbit coupling", "program": "dft", "known_error": "In our tests on 54 crystals with direct gaps over 1.2 eV, it missed the refractive index measured below the gap by 3% on average, while Abbe numbers were about a quarter too high, and absorption near the edge was often only half the measured."}, "notes": ["The onsets share the error of HSE06's gap. In our tests on 150 semiconductors to which it gave 1 to 4 eV, HSE06 missed the measured gap by 0.3 eV on average, and was up to about 1 eV too narrow in ionic ones.", "The remaining notes are on the crystal's structure and ground state.", "The gap in r²SCAN is typically 20 to 30% too narrow, by our tests."], "values": {"refractive_index_at_long_wavelengths": 1.82, "electronic_permittivity": 3.3, "refractive_index_at_589_nm": 1.9, "refractive_index_at_589_nm_by_polarisation": {"at 37° from b": 1.89, "nearly perpendicular to the bc plane": 1.9, "at 31° from c": 1.91}, "birefringence_at_long_wavelengths": 0.026, "birefringence_at_589_nm": 0.027, "abbe_number": 11, "onset_of_direct_absorption_at_1_per_μm_eV": 3.05, "onset_above_band_gap_eV": 0.02, "onset_of_direct_absorption_at_10_per_μm_eV": 3.44, "direct_absorption_at_589_nm_per_μm": 0, "efficiency_of_an_ideal_solar_cell_0.5_μm_thick_by_direct_absorption_percent": 4.0}, "structure": {"cell": {"a": 6.757, "b": 8.701, "c": 11.625, "alpha": 82.3, "beta": 76.21, "gamma": 79.28}, "sites": [["Cs", "2i", 0.0022, 0.3821, 0.381], ["Cs", "2i", 0.0389, 0.1412, 0.1249], ["Na", "2i", 0.1798, 0.948, 0.3935], ["Na", "2i", 0.1876, 0.4453, 0.8966], ["Na", "2i", 0.195, 0.1806, 0.647], ["Na", "2i", 0.4296, 0.0446, 0.8768], ["Na", "2i", 0.4598, 0.5687, 0.3743], ["Na", "2i", 0.4748, 0.3227, 0.1154], ["Pb", "2i", 0.1735, 0.7058, 0.1481], ["Pb", "2i", 0.4425, 0.7967, 0.6317], ["O", "2i", 0.1358, 0.201, 0.8512], ["O", "2i", 0.1681, 0.7113, 0.3273], ["O", "2i", 0.1804, 0.9403, 0.5922], ["O", "2i", 0.1846, 0.4879, 0.0895], ["O", "2i", 0.3432, 0.6134, 0.7561], ["O", "2i", 0.372, 0.8411, 0.0322], ["O", "2i", 0.3809, 0.334, 0.5051], ["O", "2i", 0.3895, 0.1106, 0.2735]], "relaxed_in": "r²SCAN", "starting_structure": "a measured one from the Crystallography Open Database"}, "ground_state": {"method": "r²SCAN", "program": "dft", "energy_above_hull_meV_per_atom": 0, "magnetic_order": "none"}, "notes_on_the_results": {"notes": ["Every transition is moved up by 0.98 eV, which makes the least direct gap 3.03 eV, as in HSE06. That is also its band gap.", "The transition across r²SCAN's least direct gap, at Γ, is allowed: its Kane energy 2|p|²/m is 1.68 eV, as a mean over polarisations. That is summed over the 2 transitions within about 0.03 eV of the lowest.", "The polarisations' onsets lie close together: their spread, from where one reaches 1 per μm to where all do, is 0.06 eV.", "Up to 10 eV, the mean ε₂, smoothed by 0.1 eV, has peaks of 3.6 at 4.3 eV and 2.3 at 6.1 eV.", "Sunlight (AM1.5G) offers 1.7 mA/cm² above the band gap of 3.03 eV, of which a film 500 nm thick on a mirror, with no reflection at its front, absorbs 1.6. With only the radiative loss of a perfect absorber with that gap, a film's efficiency would be 4.0%."]}, "run_times": {"this_property": ["HSE06 single point with band energies (36 atoms, 18 k-points, bands at 6 k-points): 44 s on 32 vCPUs (AMD EPYC).", "r²SCAN single point with independent-particle optics (36 atoms, 32 k-points, 276 bands, k·p interpolation between the k-points): 55 s on 16 vCPUs (AMD EPYC).", "r²SCAN single point with independent-particle optics (36 atoms, 32 k-points, 1 k-point for the optics, 55 empty bands): 35 s on 16 vCPUs (AMD EPYC).", "Together these used 47 vCPU-minutes."]}}